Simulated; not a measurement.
{"formula": "CaPt2O4", "space_group": "P4_2/mmc", "property": "a calculation that gave no result", "of": {"calculation": "magnetocrystalline anisotropy", "settings": {"functional": "r2SCAN", "self-consistent": false}}, "method": {"name": "magnetocrystalline anisotropy, for the crystal as relaxed in r²SCAN", "program": "dft"}, "notes": ["The remaining notes are on the crystal's structure and ground state.", "Without a U, r²SCAN can turn an insulating oxide or halide with moments into a metal.", "r²SCAN can give a metal moments that are too large, or that the real one lacks, and can choose the wrong order."], "caution": "The crystal's structure or ground state is in some doubt; see the notes after the results.", "structure": {"cell": {"a": 5.708, "c": 5.669}, "sites": [["Ca", "2c", 0, 0.5, 0], ["Pt", "4j", 0.2414, 0, 0], ["O", "8n", 0.2426, 0.2426, 0.25]], "relaxed_in": "r²SCAN", "starting_structure": "a calculated one from the Materials Project"}, "ground_state": {"method": "r²SCAN", "program": "dft", "energy_above_hull_meV_per_atom": 118, "magnetic_order": "ferromagnetic", "kind_of_order_is_decided_in_this_method": false}, "notes_on_the_results": {"notes": ["The anisotropy is not settled, since in r²SCAN the moments shrink to 0.00 μB or less, from 0.10 in the ground state.", "The remaining notes are on the crystal's structure and ground state.", "The magnetic order is undecided, since the lowest states are too close to rank with confidence.", "The moments vanish in a run with spin–orbit coupling, so the magnetic order that is given may exist only without it."]}, "run_times": {"this_calculation": ["r²SCAN single point with force-theorem magnetic anisotropy, 2 runs (14 atoms, 250 k-points, spin-polarised): 56 s to 1.9 min each on 16 vCPUs (AMD EPYC)."]}}